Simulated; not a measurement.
{"formula": "SrTiO3", "space_group": "Pm-3m", "property": "point defect", "of": {"defect": "O vacancy"}, "method": {"name": "HSE06 supercell at one k-point, with the atoms relaxed from where r²SCAN left them after a search in PBEsol, and corrected for its size, with r²SCAN's changes of energy in a larger supercell of 130 atoms", "program": "VASP 6.6.1, with our DFT code for the band gap and the permittivities, and pydefect 0.10.1 for the correction", "known_error": "Seven anion vacancies' levels were 0.5 eV from measured ones on average; those tests had no larger supercell and no relaxation in the hybrid."}, "notes": ["A shallow level's depth isn't the hybrid's own, since the model takes its mass and permittivity from the study in r²SCAN. In such a compound of Ti, HSE06's gap may be too wide as well as too narrow, and the levels' depths err with it.", "The remaining notes are on the crystal's structure and ground state.", "The gap in r²SCAN is typically 20 to 30% too narrow, by our tests."], "caution": "Some of these results are doubtful; see the notes after them.", "structure": {"cell": {"a": 3.907}, "sites": [["Sr", "1a", 0, 0, 0], ["Ti", "1b", 0.5, 0.5, 0.5], ["O", "3c", 0, 0.5, 0.5]], "relaxed_in": "r²SCAN", "starting_structure": "a measured one from the Crystallography Open Database"}, "values": {"host_band_gap_eV": 3.34, "stable_charges": [2, 1, 0], "further_charges_may_be_stable": true, "transition_levels": [{"charges": "+2/+1", "above_valence_band_eV": 3.34, "below_conduction_band_eV": 0.0, "kind": "shallow donor"}, {"charges": "+1/0", "above_valence_band_eV": 3.34, "below_conduction_band_eV": 0.0, "kind": "shallow donor"}]}, "ground_state": {"method": "r²SCAN", "program": "our DFT code", "energy_above_hull_meV_per_atom": 0, "magnetic_order": "none"}, "notes_on_the_results": {"notes": ["The perfect crystal gains by a distortion that a defect or a carrier set off in another calculation, so it is probably unstable at 0 K, and these numbers are for the undistorted form.", "Charges from +2 to 0 were calculated, in a supercell of 60 atoms whose images lie 9.6 Å apart. There, at one mean-value k-point, away from Γ, VASP relaxed six defect structures with PBEsol, and then, with r²SCAN, the best at each charge that the defect held. A relaxation stops, often at its first step in the second functional, once it is predicted to gain under 4 meV more in the first or 8 meV in the second, and that gain is counted. One that runs out of steps may have up to 50 meV left. The size correction (after Kumagai and Oba) uses a static permittivity taken as over 200. In our DFT code's perturbation theory with r²SCAN a polar vibration is imaginary, at 87i cm⁻¹, so the crystal has no static permittivity of its own, and that vibration is taken as real and very soft.", "VASP then relaxed the perfect cell and two of the defect's structures in HSE06, on the same lattice. The perfect cell's atoms hardly moved. The valence-band top is the perfect cell's highest level, moved by r²SCAN's step from its k-point to the true top, and the gap of 3.3 eV is HSE06's by our DFT code.", "With r²SCAN, VASP also relaxed the states that are stable or nearly so in a larger supercell, of 130 atoms whose images lie 12.4 Å apart, and corrected them likewise. That changed their energies by −0.10 eV at +2. HSE06 wasn't run in that cell, and its energies at those charges are given the same changes.", "As the Fermi level rises through the gap, the defect's charge goes from +2 to +1, then 0. (+2/+1) is shallow: no deeper state of its electron was found, and a hydrogen-like model with a calculated band mass of 0.9 free-electron masses binds it by under 0.01 eV. (+1/0) is shallow: no deeper state of its electron was found, and a hydrogen-like model with a calculated band mass of 0.9 free-electron masses binds it by under 0.01 eV. No negative state was found to be stable in the gap.", "Counting from the valence-band top, the study from r²SCAN's energies, in the same gap, has (+2/+1) shallow, under 0.01 eV from the conduction-band bottom by a hydrogen-like model; (+1/0) shallow, under 0.01 eV from the conduction-band bottom by a hydrogen-like model.", "At a charge of +2, its 2 nearest Ti (at first 1.95 Å away) move about 0.2 Å outwards.", "In HSE06 some of the charge is in a band at a charge of +1, so that state is left out.", "The defect's own relaxation in HSE06 gained 0.02 eV at +2.", "No run was made at a negative charge, since the search stops where PBEsol shows no level of the defect's own for more electrons, so such a state isn't ruled out.", "These further numbers aren't settled. A state at a charge of +1 isn't counted, since some of the charge is in a band. If it is counted, then by HSE06's own states, at +2 and +1, (+2/+1) lies 0.28 eV inside the conduction band. The energy of so spread an electron depends on the cell. At its one k-point, the perfect crystal's lowest empty level lies 0.37 eV above the conduction-band bottom, and the electron gains up to 0.18 eV by exchange with itself."]}, "run_times": {"this_property": ["Our DFT code, r²SCAN single point (5 atoms, 128 k-points): 6 s on 4 vCPUs (Intel Xeon Platinum 8259CL).", "Our DFT code, HSE06 single point (5 atoms, 128 k-points): 5 s on 16 vCPUs (AMD EPYC).", "Our DFT code, r²SCAN single point with band energies (5 atoms, 500 k-points, bands at 4 k-points): 4 s on 4 vCPUs (AMD EPYC).", "Our DFT code, r²SCAN DFPT Γ-point phonons, permittivity and Born charges with their ground state (5 atoms, 256 k-points, 256-point k-mesh for the density and further k-points of its own for the field's response): 16 s on 4 vCPUs (Intel Xeon 6975P-C).", "pydefect, finite-size charge corrections, 8 runs: 2 to 3 s each on 4 vCPUs, summing to 17 s.", "Its runs, timed or not, include those on the perfect crystal, and the semilocal search for the defect's structures."]}}